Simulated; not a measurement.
{"formula": "Na2S2O7", "space_group": "P-1", "property": "surface energy and band edges", "of": {"face": "(1 0 0)", "termination": "O, with NaO at 0.20 Å beneath it as cut"}, "method": {"name": "r²SCAN on a slab, with HSE06 for the band edges that are marked so", "program": "dft", "known_error": "In our tests on ten faces, ionisation energies were on average 0.4 eV off in HSE06 and 0.8 in r²SCAN, and up to 1.1 and 1.7 too low (MgO), and seven faces' affinities 0.3 and 0.4 eV off on average, and up to 0.9 and 1.2; the surface energy is untested."}, "notes": ["The band edges are the crystal's own, and leave out the face's states in the gap.", "The cut breaks 17.2 Na–O (2.36 to 2.93 Å) bonds per nm², for the two new faces together.", "The slab is bare and stoichiometric. A learned potential (PET-OMat) chose its cut and starting positions, from which r²SCAN relaxed it, with its middle held. A reconstruction may have been missed.", "The remaining notes are on the crystal's structure and ground state.", "The gap in r²SCAN is typically 20 to 30% too narrow, by our tests."], "caution": "Some of these results are doubtful; see the notes after them.", "structure": {"cell": {"a": 6.751, "b": 6.818, "c": 6.861, "alpha": 83.57, "beta": 62.97, "gamma": 83.66}, "sites": [["Na", "2i", 0.1184, 0.1655, 0.255], ["Na", "2i", 0.2712, 0.3616, 0.6749], ["S", "2i", 0.2336, 0.6596, 0.2501], ["S", "2i", 0.3581, 0.8587, 0.8134], ["O", "2i", 0.0845, 0.8291, 0.35], ["O", "2i", 0.1161, 0.5101, 0.2172], ["O", "2i", 0.2061, 0.74, 0.7912], ["O", "2i", 0.2645, 0.0526, 0.8917], ["O", "2i", 0.3777, 0.5842, 0.3492], ["O", "2i", 0.4159, 0.739, 0.0096], ["O", "2i", 0.4183, 0.1437, 0.3639]], "relaxed_in": "r²SCAN", "starting_structure": "a measured one from the Crystallography Open Database", "slab": {"atoms": 66, "thickness_A": 18.0, "surface_cell": {"a": 6.82, "b": 6.86, "gamma": 83.6}}}, "values": {"surface_energy_J_per_m2": 0.3, "ionisation_energy_eV": 7.52, "electron_affinity_eV": 1.37, "ionisation_energy_hse06_eV": 8.42, "electron_affinity_hse06_eV": 1.04, "gap_at_face_eV": 5.83, "filled_surface_states_above_valence_top_eV": 0.32, "tensile_surface_stress_averaged_over_directions_N_per_m": 0.3, "outer_atoms_move_out_from_slab_middle_A": {"O": 0.08}}, "ground_state": {"method": "r²SCAN", "program": "dft", "energy_above_hull_meV_per_atom": 0, "magnetic_order": "none"}, "notes_on_the_results": {"notes": ["The gap is wider than any in our tests, so the band edges may be off by more than in those.", "Another cut of this face gives 0.28 J/m²."]}, "run_times": {"this_property": ["The learned potential PET-OMat, first guess at the structure, which DFT may not use (22 atoms): 19 s on 4 vCPUs (AMD EPYC).", "The learned potential PET-OMat, screening and relaxations of candidate slabs, 3 runs (at most 128 atoms): from 2.6 min (1 face) to 13 min (14 faces) on 16 vCPUs, summing to 19 min.", "r²SCAN relaxation in a fixed cell, 7 runs (9 k-points, cell with vacuum): from 17 s (44 atoms, 6 steps) to 39 s (66 atoms, 9 steps) on 16 vCPUs, summing to 3.4 min.", "r²SCAN relaxation in a fixed cell (44 atoms, 9 k-points, cell with vacuum, 6 steps): 97 s on 4 vCPUs (Intel Xeon 6975P-C).", "r²SCAN single point, 7 runs (9 k-points, cell with vacuum): from 11 s (44 atoms) to 17 s (66 atoms) on 16 vCPUs (AMD EPYC), summing to 96 s.", "r²SCAN single point, 8 runs: from 8 s (22 atoms, 36 k-points) to 54 s (44 atoms, 4 k-points, cell with vacuum) on 4 vCPUs, summing to 3.7 min.", "r²SCAN single point with band energies, 4 runs (66 atoms, 9 k-points, bands at 20 k-points, cell with vacuum): 37 to 49 s each on 16 vCPUs, summing to 2.9 min.", "r²SCAN single point with band energies (22 atoms, 3×3×3 k-mesh, bands at 1 k-point): 25 s on 4 vCPUs (Intel Xeon).", "HSE06 single point with band energies (22 atoms, 3×3×3 k-mesh, bands at 1 k-point): 13 s on 16 vCPUs (AMD EPYC).", "HSE06 single point, 4 runs (44 atoms, 4 k-points, cell with vacuum): 23 to 29 s each on 16 vCPUs (AMD EPYC), summing to 1.7 min.", "Together these used 8.1 vCPU-hours.", "These runs were for 4 cuts of its faces together."]}}